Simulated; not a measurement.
{"series": "Mo(CH2CHCH2)Cp(CO)2* + O* → Mo(cyclo[CCHCHCHCH])(CH2CHCH2)(CO)2* + OH* (Cp is cyclopentadienyl, C5H5), on the clean faces of conductors", "what_changes": "the face", "about": "These values are gathered from the members' own records, and the series may have further members that aren't given here. A pair of members is compared in the methods that have both. The methods disagree on it if two put it in opposite orders, each by more than any stated margin, and it's otherwise too close to tell if one is within that margin. Signs are counted likewise. A percentage is null where the mean size is within the margin. Agreement between methods doesn't show that they're right.", "quantities": [{"quantity": "the reaction's energy, in eV", "methods_and_checks": ["Plane-wave PAW DFT. rev-vdW-DF2 made the structures and vibrations, from starts that learned potentials proposed, and r²SCAN+rVV10, optB88-vdW and RPBE are single points on those structures. optB88-vdW is close kin to rev-vdW-DF2, so their agreement shows little, and RPBE has no dispersion, so it binds large fragments too weakly. A star marks what is adsorbed. Each fragment is alone in its cell on a clean face, where a film that grows is crowded and rough. Energies are electronic, with no zero-point energy unless they say so. Against 9 binding energies of H, O and small molecules on Ru, Rh and Ir, derived from measurements, the mean absolute error was 0.33 eV (29% of the mean size) in rev-vdW-DF2, 0.49 (43%) in r²SCAN+rVV10, 0.33 (29%) in optB88-vdW and 0.29 (25%) in RPBE. In rev-vdW-DF2, all of them were too strong. RPBE's error is mostly that of NH₃ and two alkanes, which it binds too weakly or not at all. In rev-vdW-DF2, 7 differences between them of over 0.2 eV (0.61 on average) were 25% off, and 100% had the right sign. So rev-vdW-DF2 missed our pass mark (0.2 eV and 25%, with differences under 50% off and 85% right in sign). Trends between faces are barely tested. No measured case had a halogen, a precursor or a large ligand, or was on Mo or a compound. In all 26 whole reactions that were checked against tabulated enthalpies (of metal halides, carbonyls and RuO₄), all four methods put the way from the gaseous precursor to the film too far uphill, by a mean 1.6 to 1.9 eV a molecule (47% to 57% of the mean size). Their spread doesn't show this error, and how it's shared among the steps is unknown."], "members": [{"member": "Mo(110)", "note": "Mo(cyclo[CCHCHCHCH])(CH2CHCH2)(CO)2* has a ring that lies on the slab, and holds its Mo by only one carbon, so it's well on the way to splitting.", "rev-vdW-DF2": 0.43, "r²SCAN+rVV10": 0.43, "optB88-vdW": 0.42, "RPBE": 0.5}, {"member": "Mo(111)", "rev-vdW-DF2": 0.62, "r²SCAN+rVV10": 0.6, "optB88-vdW": 0.59, "RPBE": 0.37}, {"member": "Mo(321)", "note": "Mo(CH2CHCH2)Cp(CO)2* has a ring that lies on the slab, and holds its Mo by only one carbon, so it's well on the way to splitting. Mo(cyclo[CCHCHCHCH])(CH2CHCH2)(CO)2* has a ring that lies on the slab, and holds its Mo by only one carbon, so it's well on the way to splitting.", "rev-vdW-DF2": -0.13, "r²SCAN+rVV10": -0.28, "optB88-vdW": -0.06, "RPBE": -0.22}], "agreement": {"margin": 0.05, "all methods but RPBE": {"on_each_member's_sign": {"agree": 3, "disagree": 0}, "on_each_pair's_order": {"agree": 3, "disagree": 0}}, "all methods": {"on_each_member's_sign": {"agree": 3, "disagree": 0}, "on_each_pair's_order": {"agree": 2, "disagree": 1}}, "r²SCAN+rVV10 against rev-vdW-DF2": {"on_each_member's_sign": {"agree": 3, "disagree": 0}, "on_each_pair's_order": {"agree": 3, "disagree": 0}, "mean_difference": -0.0567, "mean_absolute_difference_as_percent_of_the_mean_size": 14.4, "mean_absolute_difference_in_changes_between_members_as_percent_of_their_mean_size": 20.0}, "optB88-vdW against rev-vdW-DF2": {"on_each_member's_sign": {"agree": 3, "disagree": 0}, "on_each_pair's_order": {"agree": 3, "disagree": 0}, "mean_difference": 0.01, "mean_absolute_difference_as_percent_of_the_mean_size": 9.3, "mean_absolute_difference_in_changes_between_members_as_percent_of_their_mean_size": 13.3}, "RPBE against rev-vdW-DF2": {"on_each_member's_sign": {"agree": 3, "disagree": 0}, "on_each_pair's_order": {"agree": 2, "disagree": 1}, "mean_difference": -0.09, "mean_absolute_difference_as_percent_of_the_mean_size": 34.7, "mean_absolute_difference_in_changes_between_members_as_percent_of_their_mean_size": 42.7}}}, {"quantity": "the barrier, as the rise from the reactants to the highest of them, the top and the products, in eV", "methods_and_checks": ["Plane-wave PAW DFT. rev-vdW-DF2 made the structures and vibrations, from starts that learned potentials proposed, and r²SCAN+rVV10, optB88-vdW and RPBE are single points on those structures. optB88-vdW is close kin to rev-vdW-DF2, so their agreement shows little, and RPBE has no dispersion, so it binds large fragments too weakly. A star marks what is adsorbed. Each fragment is alone in its cell on a clean face, where a film that grows is crowded and rough. Energies are electronic, with no zero-point energy unless they say so. Against 15 barriers of small molecules on Ru, Rh, Ir and NiAl, derived from measurements (three are those of functionals that match molecular beams, one of them RPBE), the mean absolute error was 0.41 eV (46% of the mean size) in rev-vdW-DF2, 0.50 (55%) in r²SCAN+rVV10, 0.35 (39%) in optB88-vdW and 0.16 (18%) in RPBE. On average rev-vdW-DF2 put the 7 from the gas 0.56 eV (77%) too low, the 5 splittings on the surface 0.29 eV (31%) too low and the 3 recombinations 0.28 eV (22%) too high. In rev-vdW-DF2, 29 differences between them of over 0.2 eV (0.87 on average) were 58% off, and 86% had the right sign. So rev-vdW-DF2 missed our pass mark (0.2 eV and 25%, with differences under 50% off and 85% right in sign). RPBE met it. Trends between faces are barely tested. No measured case had a halogen, a precursor or a large ligand, or was on Mo or a silicide. In all 26 whole reactions that were checked against tabulated enthalpies (of metal halides, carbonyls and RuO₄), all four methods put the way from the gaseous precursor to the film too far uphill, by a mean 1.6 to 1.9 eV a molecule (47% to 57% of the mean size). Their spread doesn't show this error, and how it's shared among the steps is unknown."], "members": [{"member": "Mo(110)", "note": "Mo(cyclo[CCHCHCHCH])(CH2CHCH2)(CO)2* has a ring that lies on the slab, and holds its Mo by only one carbon, so it's well on the way to splitting.", "rev-vdW-DF2": 1.62, "r²SCAN+rVV10": 1.75, "optB88-vdW": 1.7, "RPBE": 1.94}, {"member": "Mo(111)", "rev-vdW-DF2": 0.82, "r²SCAN+rVV10": 0.85, "optB88-vdW": 0.88, "RPBE": 0.87}, {"member": "Mo(321)", "note": "Mo(CH2CHCH2)Cp(CO)2* has a ring that lies on the slab, and holds its Mo by only one carbon, so it's well on the way to splitting. Mo(cyclo[CCHCHCHCH])(CH2CHCH2)(CO)2* has a ring that lies on the slab, and holds its Mo by only one carbon, so it's well on the way to splitting.", "rev-vdW-DF2": 1.21, "r²SCAN+rVV10": 1.28, "optB88-vdW": 1.1, "RPBE": 0.89}], "agreement": {"margin": 0.05, "all methods but RPBE": {"on_each_member's_sign": {"agree": 3, "disagree": 0}, "on_each_pair's_order": {"agree": 3, "disagree": 0}}, "all methods": {"on_each_member's_sign": {"agree": 3, "disagree": 0}, "on_each_pair's_order": {"agree": 2, "disagree": 0, "too_close_to_tell": 1}}, "r²SCAN+rVV10 against rev-vdW-DF2": {"on_each_member's_sign": {"agree": 3, "disagree": 0}, "on_each_pair's_order": {"agree": 3, "disagree": 0}, "mean_difference": 0.0767, "mean_absolute_difference_as_percent_of_the_mean_size": 6.3, "mean_absolute_difference_in_changes_between_members_as_percent_of_their_mean_size": 12.5}, "optB88-vdW against rev-vdW-DF2": {"on_each_member's_sign": {"agree": 3, "disagree": 0}, "on_each_pair's_order": {"agree": 3, "disagree": 0}, "mean_difference": 0.01, "mean_absolute_difference_as_percent_of_the_mean_size": 6.8, "mean_absolute_difference_in_changes_between_members_as_percent_of_their_mean_size": 23.7}, "RPBE against rev-vdW-DF2": {"on_each_member's_sign": {"agree": 3, "disagree": 0}, "on_each_pair's_order": {"agree": 2, "disagree": 0, "too_close_to_tell": 1}, "mean_difference": 0.0167, "mean_absolute_difference_as_percent_of_the_mean_size": 18.9, "mean_absolute_difference_in_changes_between_members_as_percent_of_their_mean_size": 80.0}}}]}